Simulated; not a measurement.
{"formula": "InO2H", "space_group": "Pnnm", "property": "refractive index and optical absorption", "method": {"name": "r²SCAN by independent particles, moved to HSE06's gap, without excitons, local fields, phonons or spin–orbit coupling", "program": "dft", "known_error": "In our tests on 54 crystals with direct gaps over 1.2 eV, it missed the refractive index measured below the gap by 3% on average, while Abbe numbers were about a quarter too high, and absorption near the edge was often only half the measured."}, "notes": ["The onsets share the error of HSE06's gap. In our tests on 31 oxides and halides of Zn, Cd, Ga, In, Ge, Sn or Sb, HSE06's gap was nearly always narrower than the measured one, by 0.55 eV on average.", "The remaining notes are on the crystal's structure and ground state.", "A measured crystal that otherwise matches it is reported with a distortion to a lower symmetry, which the calculated one lacks.", "A real form can lie above another if it is made at high pressure or temperature. DFT can also misrank two forms, as r²SCAN puts rutile above anatase, and hcp Co above bcc.", "The gap in r²SCAN is typically 20 to 30% too narrow, by our tests."], "values": {"refractive_index_at_long_wavelengths": 1.91, "electronic_permittivity": 3.64, "refractive_index_at_589_nm": 1.94, "refractive_index_at_589_nm_by_polarisation": {"along a": 1.96, "along b": 1.94, "along c": 1.93}, "birefringence_at_long_wavelengths": 0.024, "birefringence_at_589_nm": 0.029, "abbe_number": 34, "onset_of_direct_absorption_at_1_per_μm_eV": 3.95, "onset_above_band_gap_eV": 0.27, "onset_of_direct_absorption_at_10_per_μm_eV": 4.88, "direct_absorption_at_589_nm_per_μm": 0, "efficiency_of_an_ideal_solar_cell_0.5_μm_thick_by_direct_absorption_percent": 0.1}, "structure": {"cell": {"a": 4.519, "b": 5.272, "c": 3.286}, "sites": [["In", "2a", 0, 0, 0], ["O", "4g", 0.2203, 0.3692, 0], ["H", "2c", 0, 0.5, 0]], "relaxed_in": "r²SCAN", "starting_structure": "a calculated one from the Materials Project"}, "measured": ["The measured optical gap is 3.7 eV, at an unstated temperature, by diffuse reflectance, on a powder, for the crystal whose published structure has space group Pmn2_1 (Nekouei et al., Chemical Engineering Journal, 2022).", "A measured optical gap includes the effect of vibrations, which usually narrow it, by as much as 1 eV in the widest gaps. The exciton's binding lowers it too, and only some calculations include that. It can lie above a calculated one where the gap is indirect or forbidden, or where it is read from a Tauc plot, which depends on the kind of transition that is assumed."], "ground_state": {"method": "r²SCAN", "program": "dft", "energy_above_hull_meV_per_atom": 17, "magnetic_order": "none"}, "notes_on_the_results": {"notes": ["Every transition is moved up by 1.00 eV, which makes the least direct gap 3.68 eV, as in HSE06. That is also its band gap.", "The transition across r²SCAN's least direct gap, at Γ, is forbidden or nearly so: its Kane energy 2|p|²/m is under 0.01 eV. The first transition at that point whose mean Kane energy is 1 eV or more lies 0.24 eV higher.", "Some polarisation reaches 1 per μm at 3.91 eV, and at 4.36 eV all of them do, a spread of 0.45 eV. By axis, it is first reached at 3.91 eV along a, 4.02 eV along b and 4.36 eV along c.", "Up to 11 eV, the mean ε₂, smoothed by 0.1 eV, has peaks of 3.6 at 9.2 eV and 4.3 at 10.6 eV.", "The remaining notes are on the crystal's structure and ground state.", "The crystal lies 17 meV per atom above another structure of this formula, a measured one (COD 1527723) in space group Pmn2_1."]}, "run_times": {"this_property": ["HSE06 single point with band energies (8 atoms, 175 k-points, bands at 9 k-points): 10 s on 16 vCPUs (AMD EPYC).", "r²SCAN single point with independent-particle optics (8 atoms, 210 k-points, 105-point k-mesh for the optics, 46 bands, k·p interpolation between the k-points): 23 s on 4 vCPUs (AMD EPYC).", "r²SCAN single point with independent-particle optics (8 atoms, 210 k-points, 1 k-point for the optics, 12 empty bands): 6 s on 4 vCPUs (AMD EPYC).", "Together these used 4.6 vCPU-minutes."]}}